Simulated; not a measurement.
{"series": "Core levels of the products of the adsorption of the compounds MMe3 on Si₀.₅Ge₀.₅(100)-(2×1), with one H on each dimer atom", "what_changes": "the central atom M", "about": "These values are gathered from the members' own records, and the series may have further members that aren't given here. A pair of members is compared in the methods that have both. The methods disagree on it if two put it in opposite orders, each by more than any stated margin, and it's otherwise too close to tell if one is within that margin. Signs are counted likewise. A percentage is null where the mean size is within the margin. Agreement between methods doesn't show that they're right.", "quantities": [{"quantity": "shift of the named atom's line from the free molecule's, in eV", "methods_and_checks": ["Plane-wave PAW DFT in VASP 6.6.1, as the difference of total energies with and without a core hole, corrected on a surface for the hole's periodic images. Each functional takes the same structure, which r²SCAN+rVV10 in our DFT code relaxed, mostly from a learned potential's proposal. Each element's binding energies are tied to one measured line, so the functionals' agreement on their size shows little, and it's their changes between members that test them. The runs have a frozen core, and on our test molecules r²SCAN's 2p shifts of Al, Si, P and S were on average 6 to 7% larger than all-electron PySCF's, by up to 0.6 eV, and some metals' were off by as large a share or more. A small shift whose initial- and final-state parts nearly cancel can be off by a larger one. A member with unlike atoms of an element gives the sort that its note names. Unless the quantity names an element, that atom can be of another element from one member to the next, as the one that binds comes first. Outside metals each face has its own zero, its vacuum level, so a change of binding energy between faces includes that of their potentials, and spectra wouldn't show it as it stands. Members can differ in their site and coverage, and their own records have the known errors."], "members": [{"member": "AlMe3", "note": "2p3/2 of Al in C2H6Al, bonded to 2 C, and to Ge of the surface; counted from free AlMe3's Al bonded to 3 C; its sort is unchecked against measurements", "r²SCAN": -1.69, "HSE06": -1.7, "PBEsol": -1.74}, {"member": "GaMe3", "note": "2p3/2 of Ga in C2H6Ga, bonded to 2 C, and to Ge of the surface; counted from free GaMe3's Ga bonded to 3 C; its sort is unchecked against measurements", "r²SCAN": -1.13, "HSE06": -1.13, "PBEsol": -1.2}, {"member": "InMe3", "note": "3d5/2 of In in CH3In, bonded to C, and to 2 Ge of the surface; counted from free InMe3's In bonded to 3 C; its sort is unchecked against measurements", "r²SCAN": -1.15, "HSE06": -1.17, "PBEsol": -1.3}], "agreement": {"margin": 0.1, "all methods": {"on_each_member's_sign": {"agree": 3, "disagree": 0}, "on_each_pair's_order": {"agree": 2, "disagree": 0, "too_close_to_tell": 1}}, "HSE06 against r²SCAN": {"on_each_member's_sign": {"agree": 3, "disagree": 0}, "on_each_pair's_order": {"agree": 2, "disagree": 0, "too_close_to_tell": 1}, "mean_difference": -0.01, "mean_absolute_difference_as_percent_of_the_mean_size": 0.8, "mean_absolute_difference_in_changes_between_members_as_percent_of_their_mean_size": 3.6}, "PBEsol against r²SCAN": {"on_each_member's_sign": {"agree": 3, "disagree": 0}, "on_each_pair's_order": {"agree": 2, "disagree": 0, "too_close_to_tell": 1}, "mean_difference": -0.09, "mean_absolute_difference_as_percent_of_the_mean_size": 6.8, "mean_absolute_difference_in_changes_between_members_as_percent_of_their_mean_size": 17.9}}}, {"quantity": "C 1s binding energy from the clean face's vacuum level, in eV", "methods_and_checks": ["Plane-wave PAW DFT in VASP 6.6.1, as the difference of total energies with and without a core hole, corrected on a surface for the hole's periodic images. Each functional takes the same structure, which r²SCAN+rVV10 in our DFT code relaxed, mostly from a learned potential's proposal. Each element's binding energies are tied to one measured line, so the functionals' agreement on their size shows little, and it's their changes between members that test them. The runs have a frozen core, and on our test molecules r²SCAN's 2p shifts of Al, Si, P and S were on average 6 to 7% larger than all-electron PySCF's, by up to 0.6 eV, and some metals' were off by as large a share or more. A small shift whose initial- and final-state parts nearly cancel can be off by a larger one. A member with unlike atoms of an element gives the sort that its note names. Unless the quantity names an element, that atom can be of another element from one member to the next, as the one that binds comes first. Outside metals each face has its own zero, its vacuum level, so a change of binding energy between faces includes that of their potentials, and spectra wouldn't show it as it stands. Members can differ in their site and coverage, and their own records have the known errors."], "members": [{"member": "AlMe3", "note": "1s of C in CH3, bonded to 3 H, and to Si of the surface; its sort is unchecked against measurements", "r²SCAN": 288.84, "HSE06": 288.84, "PBEsol": 288.82}, {"member": "GaMe3", "note": "1s of C in CH3, bonded to 3 H, and to Si of the surface; its sort is unchecked against measurements", "r²SCAN": 289.07, "HSE06": 289.08, "PBEsol": 289.03}, {"member": "InMe3", "note": "1s of C in CH3, bonded to 3 H, and to Si of the surface; its sort is unchecked against measurements", "r²SCAN": 289.05, "HSE06": 289.04, "PBEsol": 289.01}], "agreement": {"margin": 0.1, "all methods": {"on_each_member's_sign": {"agree": 3, "disagree": 0}, "on_each_pair's_order": {"agree": 2, "disagree": 0, "too_close_to_tell": 1}}, "HSE06 against r²SCAN": {"on_each_member's_sign": {"agree": 3, "disagree": 0}, "on_each_pair's_order": {"agree": 2, "disagree": 0, "too_close_to_tell": 1}, "mean_difference": 0.0, "mean_absolute_difference_as_percent_of_the_mean_size": 0.0, "mean_absolute_difference_in_changes_between_members_as_percent_of_their_mean_size": 8.7}, "PBEsol against r²SCAN": {"on_each_member's_sign": {"agree": 3, "disagree": 0}, "on_each_pair's_order": {"agree": 2, "disagree": 0, "too_close_to_tell": 1}, "mean_difference": -0.0333, "mean_absolute_difference_as_percent_of_the_mean_size": 0.0, "mean_absolute_difference_in_changes_between_members_as_percent_of_their_mean_size": 8.7}}}, {"quantity": "shift from the substrate's own line, of a surface atom that the species has changed, in eV", "methods_and_checks": ["Plane-wave PAW DFT in VASP 6.6.1, as the difference of total energies with and without a core hole, corrected on a surface for the hole's periodic images. Each functional takes the same structure, which r²SCAN+rVV10 in our DFT code relaxed, mostly from a learned potential's proposal. Each element's binding energies are tied to one measured line, so the functionals' agreement on their size shows little, and it's their changes between members that test them. The runs have a frozen core, and on our test molecules r²SCAN's 2p shifts of Al, Si, P and S were on average 6 to 7% larger than all-electron PySCF's, by up to 0.6 eV, and some metals' were off by as large a share or more. A small shift whose initial- and final-state parts nearly cancel can be off by a larger one. A member with unlike atoms of an element gives the sort that its note names. Unless the quantity names an element, that atom can be of another element from one member to the next, as the one that binds comes first. Outside metals each face has its own zero, its vacuum level, so a change of binding energy between faces includes that of their potentials, and spectra wouldn't show it as it stands. Members can differ in their site and coverage, and their own records have the known errors."], "members": [{"member": "AlMe3", "note": "2p3/2 of surface Si bonded to H, Si and Ge, and to C of the species; its sort is unchecked against measurements", "r²SCAN": 0.71, "HSE06": 0.71, "PBEsol": 0.59}, {"member": "GaMe3", "note": "2p3/2 of surface Si bonded to H, Si and Ge, and to C of the species; its sort is unchecked against measurements", "r²SCAN": 0.46, "HSE06": 0.45, "PBEsol": 0.36}, {"member": "InMe3", "note": "2p3/2 of surface Si bonded to H, Ge and Si, and to C of the species; its sort is unchecked against measurements", "r²SCAN": 0.33, "HSE06": 0.31, "PBEsol": 0.23}], "agreement": {"margin": 0.1, "all methods": {"on_each_member's_sign": {"agree": 3, "disagree": 0}, "on_each_pair's_order": {"agree": 3, "disagree": 0}}, "HSE06 against r²SCAN": {"on_each_member's_sign": {"agree": 3, "disagree": 0}, "on_each_pair's_order": {"agree": 3, "disagree": 0}, "mean_difference": -0.01, "mean_absolute_difference_as_percent_of_the_mean_size": 2.0, "mean_absolute_difference_in_changes_between_members_as_percent_of_their_mean_size": 5.3}, "PBEsol against r²SCAN": {"on_each_member's_sign": {"agree": 3, "disagree": 0}, "on_each_pair's_order": {"agree": 3, "disagree": 0}, "mean_difference": -0.107, "mean_absolute_difference_as_percent_of_the_mean_size": 21.3, "mean_absolute_difference_in_changes_between_members_as_percent_of_their_mean_size": 5.3}}}]}